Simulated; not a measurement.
{"formula": "AlTi4N3", "space_group": "P6_3/mmc", "property": "a calculation that gave no result", "of": "the optical frequencies, with the atoms that move in each", "method": {"name": "lattice dynamics at Γ, starting from the crystal as relaxed in HSEsol", "program": "our DFT code", "in_general": "The harmonic frequencies at the zone centre of the primitive cell are calculated in the ground state's own method and magnetic order, for a metal or an insulator. They leave out the longitudinal shift, anharmonicity and the rest of the zone, so they can't show that a crystal is stable. Against 15 or more crystals' measurements, r²SCAN's and HSE06's highest frequency was typically 2 or 3% off, more if soft. Our DFT code gives the force constants, or VASP the forces on displaced atoms, from which our own scripts take them. The scripts impose the crystal's symmetry and the acoustic sum rule, and find the modes."}, "notes": ["Its times may leave out other runs that it had begun."], "structure": {"cell": {"a": 2.946, "c": 23.134}, "sites": [["Al", "2c", "1/3", "2/3", 0.25], ["Ti", "4e", 0, 0, 0.1541], ["Ti", "4f", "1/3", "2/3", 0.0539], ["N", "2a", 0, 0, 0], ["N", "4f", "1/3", "2/3", 0.6051]], "relaxed_in": "HSEsol", "starting_structure": "a measured one from the Crystallography Open Database"}, "notes_on_the_results": {"notes": ["It was stopped before it finished."]}, "run_times": {"this_calculation": ["Our DFT code, HSEsol finite-difference Γ-point phonons with their ground state, unfinished (16 atoms, 867 k-points): 10 h on 32 vCPUs (AMD EPYC)."]}}